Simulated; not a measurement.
{"formula": "Al3O4F", "space_group": "Cc", "property": "phonon spectrum", "method": {"name": "harmonic phonons by finite displacements in r²SCAN", "program": "The DFT code for the forces and phonopy 4.13 for the interpolation, with our own scripts for the force constants and sums", "known_error": "In our tests of r²SCAN on insulators without moments, the highest optical frequency at Γ, without any longitudinal shift, was typically 1.3% from the measured one (91 crystals) and the entropy at 298 K 1.2% (62), with nine in ten within about 6 and 4%, but one soft polar mode was 30% too low."}, "notes": ["The force constants are from frozen waves at 6 distinct wavevectors, on a superlattice that is at least 9 Å across.", "The LO–TO splitting is from Born charges and ε∞ found by perturbation theory with r²SCAN.", "The optical frequencies at Γ are without the shift of the longitudinal modes.", "On a superlattice under 10 Å across the displacements may be off by 5% or more, since it has few of the long waves on which they rest.", "The sums over the modes are given whether or not the crystal survives to each temperature, and leave out anharmonicity and thermal expansion.", "An instability between the calculated wavevectors could be missed, as could a weak one to a uniform strain.", "The Debye temperature is that of a Debye spectrum with the same mean frequency, and can lie far from the usual one, which rests on the sound waves.", "The dispersion's lines are in the reciprocal axes of the conventional cell, and run from Γ up to the wave that doubles the primitive cell. A point with * is interpolated, which is least sure for the lowest branches, and can make a real mode imaginary. At ζ = 0 the longitudinal modes have their shift for that direction. On a superlattice under 10 Å across, a low mode with * can be off by half or more, as one was in our test of HfVGe.", "Wavevectors q are in the reciprocal axes of the conventional cell.", "The remaining notes are on the crystal's structure and ground state.", "The gap in r²SCAN is typically 20 to 30% too narrow, by our tests."], "structure": {"cell": {"a": 9.597, "b": 4.775, "c": 6.665, "beta": 110.49}, "sites": [["Al", "4a", 0, 0.006, 0], ["Al", "4a", 0.1029, 0.489, 0.2036], ["Al", "4a", 0.3559, 0.0183, 0.2694], ["O", "4a", 0.0619, 0.3396, 0.4364], ["O", "4a", 0.1775, 0.1646, 0.1465], ["O", "4a", 0.3996, 0.1667, 0.5461], ["O", "4a", 0.4828, 0.3096, 0.2388], ["F", "4a", 0.287, 0.3383, 0.8327]], "relaxed_in": "r²SCAN", "starting_structure": "a calculated one from the Alexandria database"}, "values": {"has_imaginary_modes": false, "highest_frequency_cm-1": 945, "optical_frequencies_at_gamma_cm-1": [215, 240, 243, 268, 281, 294, 299, 309, 322, 324, 349, 359, 362, 386, 389, 398, 403, 405, 419, 433, 445, 472, 472, 480, 500, 503, 528, 543, 564, 590, 590, 595, 602, 612, 638, 648, 660, 669, 679, 719, 739, 751, 790, 833, 858], "highest_longitudinal_frequency_at_gamma_cm-1": 945, "frequencies_at_zone_boundary_cm-1": {"q = (0, 0, 1/2)": [133, 133, 164, 164, 242, 242, 275, 275, 289, 289, 309, 309, 334, 334, 354, 354, 371, 371, 408, 408, 428, 428, 459, 459, 482, 482, 504, 504, 520, 520, 565, 565, 581, 581, 612, 612, 626, 626, 641, 641, 694, 694, 754, 754, 798, 798, 886, 886], "q = (1, 0, 0)": [144, 163, 204, 224, 237, 239, 266, 276, 284, 294, 313, 324, 337, 340, 360, 377, 383, 388, 404, 414, 415, 428, 435, 461, 466, 478, 483, 496, 508, 519, 533, 561, 574, 579, 581, 616, 616, 624, 651, 690, 710, 720, 745, 768, 769, 775, 859, 920], "q = (1, 0, 1/2)": [173, 173, 189, 189, 252, 252, 275, 275, 299, 299, 316, 316, 348, 348, 371, 371, 395, 395, 406, 406, 414, 414, 440, 440, 470, 470, 482, 482, 511, 511, 548, 548, 590, 590, 596, 596, 642, 642, 658, 658, 695, 695, 744, 744, 780, 780, 905, 905], "q = (1/2, 1/2, 1/2)": [174, 205, 225, 236, 240, 255, 269, 270, 284, 290, 300, 310, 326, 336, 344, 356, 371, 375, 388, 424, 430, 436, 446, 456, 463, 482, 490, 501, 507, 524, 536, 546, 562, 565, 582, 612, 627, 630, 659, 668, 700, 733, 747, 776, 789, 814, 838, 884], "q = (1/2, 1/2, 0)": [176, 187, 215, 230, 240, 252, 265, 268, 281, 291, 305, 309, 317, 333, 339, 358, 368, 374, 387, 401, 412, 429, 441, 450, 461, 470, 498, 506, 515, 528, 550, 559, 570, 576, 591, 611, 624, 647, 663, 672, 720, 735, 742, 759, 773, 808, 843, 888]}, "dispersion_cm-1": {"(ζ, 0, 0)": {"ζ = 0": [0, 0, 0, 215, 243, 244, 268, 286, 294, 303, 315, 322, 324, 357, 359, 371, 389, 390, 401, 405, 419, 425, 433, 445, 472, 477, 500, 503, 523, 528, 551, 570, 590, 595, 602, 611, 635, 648, 660, 669, 679, 700, 719, 739, 759, 790, 858, 945], "ζ = 1/2*": [95, 96, 161, 224, 225, 263, 266, 275, 294, 302, 311, 315, 324, 340, 362, 380, 382, 396, 398, 407, 414, 432, 443, 459, 464, 477, 488, 502, 508, 530, 539, 566, 568, 591, 600, 609, 626, 636, 663, 680, 695, 718, 728, 744, 760, 795, 854, 934], "ζ = 1": [144, 163, 204, 224, 237, 239, 266, 276, 284, 294, 313, 324, 337, 340, 360, 377, 383, 388, 404, 414, 415, 428, 435, 461, 466, 478, 483, 496, 508, 519, 533, 561, 574, 579, 581, 616, 616, 624, 651, 690, 710, 720, 745, 768, 769, 775, 859, 920]}, "(0, ζ, 0)": {"ζ = 0": [0, 0, 0, 215, 240, 244, 271, 281, 299, 299, 309, 322, 336, 349, 359, 362, 386, 390, 398, 403, 407, 419, 444, 447, 472, 480, 482, 500, 504, 543, 564, 570, 590, 590, 602, 612, 638, 643, 654, 669, 679, 719, 731, 751, 784, 833, 844, 904], "ζ = 1/2*": [165, 177, 214, 235, 252, 254, 263, 274, 279, 294, 298, 305, 318, 337, 339, 350, 367, 380, 382, 399, 408, 422, 441, 451, 473, 482, 491, 509, 525, 527, 542, 559, 571, 577, 588, 610, 627, 634, 666, 676, 715, 733, 742, 762, 770, 822, 846, 880], "ζ = 1": [144, 163, 204, 224, 237, 239, 266, 276, 284, 294, 313, 324, 337, 340, 360, 377, 383, 388, 404, 414, 415, 428, 435, 461, 466, 478, 483, 496, 508, 519, 533, 561, 574, 579, 581, 616, 616, 624, 651, 690, 710, 720, 745, 768, 769, 775, 859, 920]}, "(0, 0, ζ)": {"ζ = 0": [0, 0, 0, 215, 243, 244, 268, 284, 294, 300, 316, 324, 328, 350, 359, 369, 389, 393, 402, 405, 415, 419, 433, 445, 472, 477, 483, 503, 503, 528, 544, 588, 590, 595, 602, 612, 637, 648, 660, 668, 679, 718, 739, 750, 790, 799, 858, 906], "ζ = 1/4*": [74, 78, 133, 193, 221, 256, 275, 278, 288, 292, 318, 323, 328, 343, 359, 369, 370, 389, 399, 409, 415, 430, 439, 446, 483, 484, 491, 507, 509, 530, 546, 573, 583, 596, 601, 615, 635, 637, 652, 653, 685, 705, 744, 757, 794, 799, 868, 901], "ζ = 1/2": [133, 133, 164, 164, 242, 242, 275, 275, 289, 289, 309, 309, 334, 334, 354, 354, 371, 371, 408, 408, 428, 428, 459, 459, 482, 482, 504, 504, 520, 520, 565, 565, 581, 581, 612, 612, 626, 626, 641, 641, 694, 694, 754, 754, 798, 798, 886, 886]}}, "density_of_states": {"bin_width_cm-1": 50, "percent_of_modes": [0, 0, 1, 3, 7, 10, 9, 9, 9, 9, 8, 8, 7, 5, 6, 5, 2, 3, 1]}, "mean_frequency_cm-1": 478, "mean_frequency_by_element_cm-1": {"Al": 436, "O": 543, "F": 343}, "debye_temperature_of_the_mean_frequency_K": 916, "widest_gap_cm-1": 0, "zero_point_energy_meV_per_atom": 88.8, "vibrational_free_energy_meV_per_atom": {"50 K": 89, "100 K": 88, "200 K": 85, "298 K": 76, "600 K": 17, "1000 K": -115}, "vibrational_entropy_J_per_K_mol_atoms": {"50 K": 0.1, "100 K": 1.3, "200 K": 6.1, "298 K": 11.6, "600 K": 25.3, "1000 K": 37.1}, "isochoric_heat_capacity_J_per_K_mol_atoms": {"50 K": 0.5, "100 K": 3.5, "200 K": 11.2, "298 K": 16.3, "600 K": 22.1, "1000 K": 23.9}, "isochoric_specific_heat_at_298_K_J_per_g_K": 0.795, "mean_on_site_force_constant_N_per_m": {"Al": 352, "O": 312, "F": 145}, "rms_displacement_along_one_axis_at_298_K_Å": {"Al": 0.057, "O": 0.061, "F": 0.072}, "rms_displacement_along_one_axis_at_0_K_Å": {"Al": 0.042, "O": 0.048, "F": 0.054}, "rms_displacement_by_axis_at_298_K_Å": {"Al": {"a": 0.059, "b": 0.055, "c": 0.057}, "O": {"a": 0.064, "b": 0.059, "c": 0.059}, "F": {"a": 0.071, "b": 0.07, "c": 0.077}}}, "ground_state": {"method": "r²SCAN", "program": "dft", "energy_above_hull_meV_per_atom": 74, "magnetic_order": "none"}, "notes_on_the_results": {"notes": ["The zone's boundary is listed only where a wave doubles the cell. The softest mode there has 54% of its kinetic energy on Al, 33% on O and 12% on F.", "The spectrum has no gap wider than 6 cm⁻¹."]}, "run_times": {"this_property": ["r²SCAN single point, 49 runs (16 atoms, 96 k-points): 10 to 36 s each on 4 vCPUs, summing to 15 min.", "r²SCAN single point, 168 runs (32 atoms, 48 k-points): 6 to 21 s each on 16 vCPUs, summing to 26 min.", "r²SCAN DFPT permittivity and Born charges with their ground state (16 atoms, 72 k-points, further k-points of its own for the field's response): 11 s on 16 vCPUs (AMD EPYC).", "phonopy, phonon spectrum and thermal properties from given force constants (16 atoms): 32 s on 4 vCPUs (Intel Xeon).", "phonopy, phonon density of states from given force constants (16 atoms): 14 s on 4 vCPUs (Intel Xeon).", "phonopy, phonon dispersion from given force constants (16 atoms): 2 s on 4 vCPUs (Intel Xeon).", "Together these used 8.0 vCPU-hours."]}}